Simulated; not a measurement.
{"formula": "Ca2(Se2O5)(SeO3)", "space_group": "P-1", "property": "point defect", "of": {"defect": "Ce on Ca's site", "site": ["Ca", "2i", 0.258, 0.5442, 0.6525]}, "method": {"name": "r²SCAN supercell at one k-point, searched from several starting structures in PBEsol, corrected for its size, and set against HSE06's band edges", "program": "VASP 6.6.1, with our DFT code for the band edges and the permittivity, and pydefect 0.10.1 for the correction", "known_error": "Levels of a 4f shell weren't checked against measurement, but in r²SCAN Eu's lay 1.1 and 2.9 eV nearer the valence band, in two crystals, than an empirical model of spectra puts them; formation energies were 0.5 eV off for Schottky and Frenkel pairs, nearly all in halides, and a like calculation of neutral oxygen vacancies was 0.8 eV off."}, "notes": ["Each charge's spin was chosen at a k-point that splits degenerate levels, and in PBEsol unless another came close there, so a higher one may be the true one. Only the nearest neighbours are listed, so longer bonds may be left out.", "The remaining notes are on the crystal's structure and ground state.", "The gap in r²SCAN is typically 20 to 30% too narrow, by our tests."], "caution": "Some of these results are doubtful; see the notes after them.", "values": {"stable_charges": null, "transition_levels": null, "formation_energy_with_fermi_level_at_valence_band_top_eV": null, "formation_energy_with_fermi_level_in_mid_gap_eV": null}, "structure": {"cell": {"a": 5.521, "b": 8.255, "c": 8.725, "alpha": 92.8, "beta": 95.91, "gamma": 97.33}, "sites": [["Ca", "2i", 0.2079, 0.3392, 0.0381], ["Ca", "2i", 0.258, 0.5442, 0.6525], ["Se", "2i", 0.225, 0.1774, 0.4207], ["Se", "2i", 0.2734, 0.9435, 0.8177], ["Se", "2i", 0.3242, 0.6899, 0.2396], ["O", "2i", 0.0054, 0.0222, 0.3112], ["O", "2i", 0.0484, 0.3147, 0.4782], ["O", "2i", 0.0484, 0.5733, 0.1788], ["O", "2i", 0.1819, 0.7547, 0.8702], ["O", "2i", 0.2486, 0.0731, 0.9628], ["O", "2i", 0.3674, 0.2668, 0.2798], ["O", "2i", 0.4114, 0.6267, 0.4159], ["O", "2i", 0.4903, 0.4178, 0.86]], "relaxed_in": "r²SCAN", "starting_structure": "a calculated one from the Materials Project"}, "ground_state": {"method": "r²SCAN", "program": "our DFT code", "energy_above_hull_meV_per_atom": 0, "magnetic_order": "none"}, "notes_on_the_results": {"notes": ["Charges from +2 to −4 were calculated, in a supercell of 78 atoms whose images lie 10.5 Å apart. There, at one mean-value k-point, away from Γ, VASP relaxed 29 defect structures with PBEsol, and then, with r²SCAN, the best at each charge that the defect held. A relaxation stops, often at its first step in the second functional, once it is predicted to gain under 4 meV more in the first or 8 meV in the second, and that gain is counted. One that runs out of steps may have up to 50 meV left. The size correction (after Kumagai and Oba) uses a static permittivity of 6.0 to 11.7 by axis. Of two sites it is on the one that is lowest at a charge of +2, by 0.03 eV in PBEsol. Its other charges were started only there, and on another site its levels may differ.", "The band edges are HSE06's, by our DFT code, 4.9 eV apart. Aligned by the mean electrostatic potential, HSE06's valence-band top lies 0.60 eV below r²SCAN's, and its conduction-band bottom 0.40 eV above r²SCAN's, whose gap is 3.93 eV with the supercell's settings. Unless it is said below, a deep level stays put while those edges move, so its depth changes by that edge's shift.", "The defect's levels aren't settled, since at a charge of 0 and −2 a run didn't finish or didn't settle, and at a charge of −3 and −4 the whole cell rearranged. Started from the same rearrangement, the perfect supercell gains nothing that matters in PBEsol, so the rearrangement is the defect's own, and reaches too far for this cell.", "The study goes on without counting those runs of the defect, so none of the numbers below is settled. That leaves no calculated state at a charge of −3 and −4, though one there may be stable. It may lie far lower, so any formation energy below may be far too high, and any charge beyond those that were calculated is a guess. As the Fermi level rises through the gap, the defect's charge goes from +2 to +1, then −1, then −2. (+2/+1) lies 1.44 eV above the valence-band top and 3.49 eV below the conduction-band bottom. (+1/−1) lies 3.14 eV above the valence-band top and 1.79 eV below the conduction-band bottom. It takes more than one electron at once (negative U), and there the charge 0 lies 0.15 eV higher. (−1/−2) lies 4.28 eV above the valence-band top and 0.65 eV below the conduction-band bottom.", "At a charge of +2, it has 8 O at 2.32 to 2.49 Å, where Ca had 8 O at 2.40 to 2.61 Å. At a charge of +1, with one unpaired electron and 98% of the atoms' spin on one Ce, it has 8 O at 2.43 to 2.57 Å, where Ca had 8 O at 2.40 to 2.61 Å. At a charge of −1, with one unpaired electron and 97% of the atoms' spin on one Ce, it has 8 O at 2.39 to 2.68 Å, where Ca had 8 O at 2.40 to 2.61 Å, and lies 0.3 Å off the site, and one O atom has moved 0.9 Å off its site. At a charge of −2, it has 8 O at 2.27 to 2.61 Å, where Ca had 8 O at 2.40 to 2.61 Å, and 2 O atoms have moved 0.8 to 1.0 Å off their sites.", "Formation energy, not settled: 0.87 eV with the Fermi level in mid-gap (−3.03 eV at the valence-band top and −0.88 eV at the conduction-band bottom), under the conditions of growth that favour the defect most, with chemical potentials, counted from the elements at 0 K, of −8.70 eV for Ce and −6.53 eV for Ca, in equilibrium with elemental Se, solid CeO₂ from the Materials Project and solid Ce(SeO₃)₂ from the Materials Project. Where the energy is below zero, the defect would form until it had moved the Fermi level.", "At a charge of −1 the defect can capture a hole from the valence-band top, which frees 2.99 eV. Its luminescence isn't settled, since its levels aren't, so these numbers are only for information. The atoms then move, by 5.9 amu^½ Å in mass-weighted distance, and give 1.09 eV to phonons, so the emission peaks at 1.90 eV. Of that relaxation, 0.29 eV is the correction for the cell's size, mostly for the ions' polarisation beyond it. The motion and its forces are only those within the cell. By the forces that set off that motion, the phonons' mean energy is 55 meV, and so the Huang–Rhys factor is 20. That makes the band 0.58 eV wide at half its height in the cold, and 0.65 eV at 300 K. The two states' parabolas cross 0.82 eV up, which is the classical barrier to capture without light. Any error in HSE06's gap passes into these energies. This capture is at the level (0/−1), 2.99 eV above the valence-band top and 1.93 eV below the conduction-band bottom. That isn't among the levels above, since the state at a charge of 0 misses being stable by 0.15 eV where it comes nearest. In that state, with two unpaired electrons and 57% of the atoms' spin on one Ce, it has 8 O at 2.38 to 2.60 Å, where Ca had 8 O at 2.40 to 2.61 Å, and one O atom has moved 0.7 Å off its site.", "At a charge of 0, −2 and −4 at least one starting structure didn't settle, or rearranged the whole cell, and is left out. Where Ce has a partly filled d or f shell, its levels are less sure, since r²SCAN misplaces such a shell. Spin–orbit coupling is left out, though it is strong in the f shell of Ce.", "These further numbers aren't settled. States at a charge of −3 and −4 aren't counted, since the whole cell rearranged. If they are counted, then by r²SCAN's own states, at +2, +1, 0, −1, −2, −3 and −4, (−1/−3) lies 0.98 eV below the conduction-band bottom, and (−3/−4) lies 0.59 eV below the conduction-band bottom."]}, "run_times": {"this_property": ["Our DFT code, r²SCAN single point (26 atoms, 24 k-points): 18 s on 4 vCPUs (AMD EPYC).", "Our DFT code, HSE06 single point with band energies (26 atoms, 18 k-points, bands at 2 k-points): 3.3 min on 16 vCPUs (AMD EPYC).", "Our DFT code, r²SCAN single point with band energies (26 atoms, 64 k-points, bands at 4 k-points): 13 s on 16 vCPUs (AMD EPYC).", "Our DFT code, r²SCAN DFPT Γ-point phonons, permittivity and Born charges with their ground state (26 atoms, 24 k-points, further k-points of its own for the field's response): 90 s on 16 vCPUs (AMD EPYC).", "pydefect, finite-size charge corrections, 26 runs: 2 to 3 s each on 4 vCPUs (AMD EPYC), summing to 57 s.", "Its runs, timed or not, include those on the perfect crystal, and any on an element, but not those behind its hull of competing phases."]}}